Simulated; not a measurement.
{"formula": "Ti2ON", "space_group": "P4/mmm", "property": "pair of antisites", "of": {"defect": "N and O on each other's sites", "charge": 0}, "method": {"name": "r²SCAN supercell, relaxed in a fixed cell", "program": "dft", "known_error": "It wasn't checked against measurement; in seven tests a larger cell changed it by up to 0.34 eV, and may change it by more where the two atoms aren't neighbours or leave their sites."}, "caution": "The crystal's structure or ground state is in some doubt; see the notes after the results.", "structure": {"cell": {"a": 3, "c": 4.247}, "sites": [["Ti", "1a", 0, 0, 0], ["Ti", "1d", 0.5, 0.5, 0.5], ["O", "1b", 0, 0, 0.5], ["N", "1c", 0.5, 0.5, 0]], "relaxed_in": "r²SCAN", "starting_structure": "an ordered model of a disordered alloy, made by putting other elements into a structure from the Materials Project or the Crystallography Open Database and relaxing it with the learned potential PET-OMat"}, "values": {"energy_to_exchange_two_nearby_atoms_eV": null}, "ground_state": {"method": "r²SCAN", "program": "dft", "energy_above_hull_meV_per_atom": 130, "magnetic_order": "antiferromagnetic", "kind_of_order_is_decided_in_this_method": false}, "notes_on_the_results": {"notes": ["Its energy isn't settled. The crystal itself has a lower form, into which the defect lets it relax. With both atoms back on their own sites, the supercell of 96 atoms relaxes to 4 meV per atom under the crystal, or 0.43 eV in all. There Ti has moved furthest, by 0.16 Å, and to within 0.1 Å the space group is Pm. In a metal, so small a gain may come from the sampling of k-points. In a supercell of 96 atoms that repeats every 10.4 Å, the calculation gave −1.04 eV for the exchange of N–O (3.00 Å). The swap is set against the supercell relaxed without it, which lies 0.43 eV under the undistorted crystal. The cell's net moment changed by 0.12 μB. A lone swap's energy in this crystal may be very different, so nothing here counts as a value. A learned potential (PET-OMat) finds the crystal itself ready to distort, as DFT does, so DFT started from the undistorted crystal. Other minima weren't looked for, and one may be lower.", "The remaining notes are on the crystal's structure and ground state.", "The magnetic order is undecided, since the lowest states are too close to rank with confidence. Only some starts reach its moments, and DFT often gives such a metal moments that the real one lacks, so this one's may not be real."]}, "run_times": {"this_property": ["The learned potential PET-OMat, relaxations of a supercell with an antisite pair (96 atoms, 1 defect position): 40 s on 16 vCPUs (AMD EPYC).", "r²SCAN relaxation in a fixed cell, 4 runs (96 atoms, 3×3×3 k-mesh, spin-polarised): from 19 min (9 steps) to 31 min (13 steps) on 16 vCPUs (AMD EPYC), summing to 98 min.", "r²SCAN single point, 2 runs: 16 s (8 atoms, 2,304 k-points, spin-polarised) and 8.4 min (96 atoms, 192 k-points) on 16 vCPUs (AMD EPYC).", "r²SCAN single point, 2 runs (8 atoms, 324 k-points, spin-polarised): 10 to 15 s each on 4 vCPUs (AMD EPYC).", "r²SCAN single point (96 atoms, 192 k-points, spin-polarised): 24 min on 32 vCPUs (AMD EPYC).", "Together these used 41 vCPU-hours.", "Its runs, timed or not, include those on the perfect crystal."]}}